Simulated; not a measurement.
{"formula": "Na2RhF5", "space_group": "Cmcm", "property": "electric field gradients and quadrupole couplings", "method": {"name": "r²SCAN", "program": "dft", "known_error": "In our tests on 74 crystals, 83 quadrupole couplings of various elements lay typically 10% from the measured ones, and within 25% four times in five, though small ones can be far off."}, "notes": ["The gradients are for atoms at rest. Vzz is the tensor's principal value of largest size. A coupling is the size of eQVzz/h, for the isotope's tabulated quadrupole moment Q (Stone, IAEA, INDC(NDS)-0833, 2021). A site's number counts its element's sites in the structure's order."], "caution": "The crystal's structure or ground state is in some doubt; see the notes after the results.", "values": {"sites": {"Na": {"Vzz_1e21_V_per_m2": 0.58, "asymmetry": 0.18, "Vzz_axis": "at 63° to its shortest bond (to F)", "isotope": "23Na", "quadrupole_coupling_size_MHz": 1.46, "highest_NQR_line_MHz": 0.733}, "Rh": {"Vzz_1e21_V_per_m2": 10.2, "asymmetry": 0.23}, "F1": {"Vzz_1e21_V_per_m2": 20.2, "asymmetry": 0.2}, "F2": {"Vzz_1e21_V_per_m2": 15.9, "asymmetry": 0.07}, "F3": {"Vzz_1e21_V_per_m2": 13.3, "asymmetry": 0.04}}}, "structure": {"cell": {"a": 3.987, "b": 11.376, "c": 10.675}, "sites": [["Na", "8f", 0, 0.1412, 0.0647], ["Rh", "4c", 0, 0.835, 0.25], ["F", "4c", 0, 0.3107, 0.25], ["F", "8f", 0, 0.0457, 0.6187], ["F", "8f", 0, 0.2821, 0.61]], "relaxed_in": "r²SCAN", "starting_structure": "a calculated one from the Alexandria database"}, "ground_state": {"method": "r²SCAN", "program": "dft", "energy_above_hull_meV_per_atom": 59, "magnetic_order": "none"}, "notes_on_the_results": {"notes": ["The remaining notes are on the crystal's structure and ground state.", "In our tests on compounds of Rh, Ir, Pd, Pt or Au with oxygen or a halogen, so narrow a gap in r²SCAN was typically 45 to 65% narrower than HSE06's, which may itself be too wide."]}, "run_times": {"this_property": ["r²SCAN single point with electric field gradients (16 atoms, 180 k-points): 25 s on 4 vCPUs (Intel Xeon)."]}}